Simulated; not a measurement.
{"formula": "Sr3Ir4Zn2", "space_group": "C2/m", "property": "magnetic ordering temperature, exchange couplings and magnons", "method": {"name": "r²SCAN linear response, with a classical Monte Carlo", "program": "The DFT code and UppASD 6.0.2"}, "notes": ["The spins are turned slightly, with all the electrons free to relax, and the energy is mapped on E = −Σ J e·e over pairs of unit vectors, so a positive J favours parallel spins.", "The model leaves out anisotropy, which can hold a collinear order against a small gain.", "The Curie–Weiss temperature is much rougher than an ordering temperature, and can have the wrong sign where couplings compete.", "A coupling's neighbours are the number of such pairs that an atom of its first site has, on average.", "An element's sites are numbered as they come in the structure.", "The values leave out spin–orbit coupling.", "The remaining notes are on the crystal's structure and ground state.", "The magnetic orders were compared without spin–orbit coupling, which is strong on Ir, and can change which is lowest."], "caution": "The crystal's structure or ground state is in some doubt; see the notes after the results.", "values": {"curie_temperature_K": null, "mean_field_temperature_K": 196, "curie_weiss_temperature_K": 195, "model_keeps_the_order": false, "magnon_bandwidth_meV": null, "mean_spins_with_what_they_induce_μB": {"Ir1": 0.56}, "chief_couplings": [{"pair": "Ir1–Ir1", "distance_Å": 2.5, "neighbours": 1, "J_meV": 41.5}, {"pair": "Ir1–Ir1", "distance_Å": 5.06, "neighbours": 2, "J_meV": 0.5}, {"pair": "Ir1–Ir1", "distance_Å": 5.26, "neighbours": 2, "J_meV": -0.44}, {"pair": "Ir1–Ir1", "distance_Å": 6.91, "neighbours": 2, "J_meV": 1.7}, {"pair": "Ir1–Ir1", "distance_Å": 9.28, "neighbours": 4, "J_meV": 1.2}]}, "structure": {"cell": {"a": 11.124, "b": 4.401, "c": 8.524, "beta": 103.59}, "sites": [["Sr", "2a", 0, 0, 0], ["Sr", "4i", 0.3726, 0, 0.6247], ["Ir", "4i", 0.0813, 0, 0.6289], ["Ir", "4i", 0.2399, 0, 0.9222], ["Zn", "4i", 0.3327, 0, 0.2313]], "relaxed_in": "r²SCAN", "starting_structure": "a calculated one from the Open Quantum Materials Database"}, "ground_state": {"method": "r²SCAN", "program": "dft", "energy_above_hull_meV_per_atom": 1, "magnetic_order": "ferromagnetic", "kind_of_order_is_decided_in_this_method": false}, "notes_on_the_results": {"notes": ["In this calculation it is a metal. The moment on Ir2 (0.26 μB) counts as induced, and not as a spin. Induced moments are by Hirshfeld's partitioning.", "All of one atom's couplings add up to: Ir1 +50.4 meV. The model fades them out between 12 and 24 Å, and each sum is of the faded ones, though the chief couplings are given whole.", "Cooled in UppASD, the model ends in a spiral or canted state, 0.11 meV per spin below this order. That gain is 0.4% of the cooled state's energy. In that state the Ir1–Ir1 pairs at 5.26 Å that are parallel in this order have a mean cosine of −0.86, and the Ir1–Ir1 pairs at 8.52 Å that are parallel in this order have a mean cosine of −1.00.", "In a classical Monte Carlo (UppASD) the cooled state orders at 29 K, against 196 K in mean field. Since that state isn't the collinear order that was calculated, only the mean-field figure, which is nearly the same for both, is given as a value. In one direction the order has next to no stiffness, so the Monte Carlo's figure depends much on the shape of the sample that was simulated, and isn't given as a value.", "The response is on a k-mesh of 480 points, with a smearing of 0.1 eV.", "A metal's distant couplings converge slowly. In our test on 142 metals of up to 16 atoms, by the force theorem, a k-mesh 1.5 times as fine, with the couplings faded out by 36 Å, changed the mean-field temperature by a median 1%. It changed those stiffnesses and magnon speeds that we would give as values by a median 3%, and one in ten by over 14%, and it reversed the order's stability against small turns in 9 of the metals.", "The remaining notes are on the crystal's structure and ground state.", "The magnetic order is undecided, since the lowest states are too close to rank with confidence. DFT often gives a metal weak moments that the real one lacks, so this one's may not be real."]}, "run_times": {"this_property": ["r²SCAN single point (9 atoms, 72 k-points, spin-polarised, light settings): 14 s on 4 vCPUs (AMD EPYC).", "r²SCAN single point with exchange couplings (9 atoms, 480 k-points, spin-polarised): 3.4 min on 16 vCPUs (Intel Xeon).", "UppASD, classical Heisenberg Monte Carlo temperature scan with the model's ground state (2 spins and 574 couplings per cell, supercells of some thousands of spins): 4.5 min on 2 vCPUs (AMD EPYC).", "Together these used 65 vCPU-minutes."]}}